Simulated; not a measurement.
{"material": "amorphous Ti₈₁Ta₁₉ oxide", "family": "optical oxide films and glasses", "design": {"base": "Ti", "second": "Ta", "second_percent": 19, "third": null, "third_percent": 0, "fourth": null, "fourth_percent": 0}, "nominal_atomic_percent": {"O": 67.69, "Ta": 6.14, "Ti": 26.17}, "method": "One cell of this glass, which learned potentials quenched from the melt and DFT then relaxed. One cell's values scatter about the glass's. Springs kept the hot anions from pairing. So fast a quench leaves more disorder than a real glass has, and the composition may really crystallise or unmix. VASP then calculated the cells in r²SCAN+rVV10 at one k-point, without spin. A cell counts as relaxed if no force is over 0.15 eV/Å. A learned potential proposes how the ions follow a strain or a field, and directions in which it slides are pinned. That can leave one cell's modulus a fifth too high. The moduli are Voigt's averages, an upper bound. Neighbours are counted within 1.32 times the cation's usual distance to its three nearest anions, and their means are over the cations. The mean bond length averages each kind of bond's median. The formation energy is from the elements' crystals and molecules, whose runs had their own cutoff and k-meshes, with no correction. The electrons' responses are plain r²SCAN's. The spectrum is of independent electrons on a finer mesh, with the empty bands raised by HSE06's shift. Tauc's line is fitted where α is 30,000 to 200,000 per cm, and no gap is given where it ends well below the cells' lowest transitions. The index is at 633 nm, from ε∞ in a finite field, with that spectrum's dispersion.", "check_against_measurements": {"summary": "Against measurements on dense films and bulk glasses of oxides and oxynitrides, this method's mean error, and its root-mean-square error in a change, were: density 1% low and 5% (45 cases); Young's modulus 18% low and 21% (29 cases); index 1% high and 3% (34 cases); dielectric constant κ 3% low and 37% (76 cases); Tauc gap 13% low and 23% (31 cases, and 1 with no value). Over amorphous materials of all sorts, they were 1% high and 2% for 50 bond lengths, and 1% high and 13% for 53 coordination numbers. No formation energy or thermal conductivity was compared.", "properties": {"density": {"bar": "met", "least_change_taken_as_resolved": "12%"}, "Young's modulus": {"bar": "missed, with an error in a change of 21% (23% among films), against a bar of 11% and 64% for predicting no change", "least_change_taken_as_resolved": "26%"}, "refractive index": {"bar": "missed, with an error in a change of 4.1% among films, against a bar of 3.5% and 19% for predicting no change", "least_change_taken_as_resolved": "7%"}, "dielectric constant κ": {"bar": "missed, with an error in a change of 37% (45% among films), against a bar of 15% and 90% for predicting no change", "least_change_taken_as_resolved": "57%"}, "Tauc gap": {"bar": "missed, with an error in a change of 23%, against a bar of 9% and 39% for predicting no change", "least_change_taken_as_resolved": "26%"}, "mean bond length": {"bar": "missed, with an error in a change of 2.7% among films, against a bar of 2% and 22% for predicting no change", "least_change_taken_as_resolved": "4%"}, "mean coordination number": {"bar": "missed, with an error in a change of 13% (15% among films), against a bar of 10% and 69% for predicting no change", "least_change_taken_as_resolved": "17%"}}}, "atoms_in_the_cell": {"O": 67, "Ta": 6, "Ti": 26}, "density_g_per_cm3": 5.0, "youngs_modulus_gpa": 125.718, "mean_coordination": 5.625, "mean_bond_length_angstrom": 1.951, "formation_energy_ev_per_atom": -3.247, "static_dielectric_constant": 34.244, "refractive_index": 2.413, "tauc_gap_ev": 4.039, "bulk_modulus_gpa": 98.754, "shear_modulus_gpa": 48.81, "electronic_dielectric_constant": 5.479, "hse06_gap_between_levels_at_gamma_ev": 4.034, "failures": [], "structure_from_the_learned_potential": {"cubic_cell_side_angstrom": 10.416, "positions_angstrom": {"O": [[8.752, 3.505, 5.034], [4.576, 4.754, 4.405], [3.26, 8.212, 0.703], [1.978, 3.61, 2.943], [10.031, 0.488, 8.177], [8.468, 2.631, 2.49], [3.93, 8.87, 5.885], [1.397, 4.648, 4.943], [1.23, 8.306, 6.843], [5.326, 9.854, 10.242], [3.196, 3.441, 0.457], [8.032, 6.013, 0.588], [1.087, 5.264, 10.375], [6.382, 1.723, 1.009], [6.579, 8.727, 7.35], [9.087, 8.564, 1.724], [5.68, 3.269, 6.31], [6.582, 2.163, 4.041], [5.091, 7.118, 2.959], [5.124, 0.576, 7.692], [7.62, 8.974, 9.79], [8.334, 2.948, 7.617], [7.028, 4.682, 3.085], [6.708, 9.268, 4.74], [7.087, 1.073, 6.226], [5.868, 4.463, 0.975], [7.304, 1.125, 9.058], [8.891, 5.531, 8.169], [3.442, 0.896, 0.804], [10.108, 5.461, 3.173], [9.463, 8.373, 4.241], [8.615, 5.775, 5.755], [6.515, 9.513, 1.982], [10.083, 7.64, 9.615], [2.516, 1.35, 3.587], [0.697, 10.328, 1.913], [8.646, 3.413, 10.201], [3.461, 6.096, 6.609], [8.568, 0.258, 3.19], [0.314, 2.747, 8.833], [4.729, 2.338, 9.159], [4.644, 2.742, 2.776], [7.657, 6.979, 3.129], [8.949, 0.792, 0.447], [2.595, 3.869, 8.337], [0.641, 5.371, 7.182], [6.708, 6.619, 8.619], [3.104, 3.028, 5.721], [2.692, 6.751, 4.216], [2.382, 0.71, 8.673], [3.779, 9.45, 3.095], [9.387, 0.296, 5.67], [1.313, 9.165, 4.363], [0.846, 2.456, 0.997], [0.533, 2.9, 6.388], [6.106, 6.66, 5.776], [3.024, 5.648, 1.781], [1.754, 0.622, 5.983], [4.586, 0.863, 5.133], [1.969, 7.075, 8.756], [4.183, 8.477, 8.506], [10.376, 1.877, 3.861], [6.287, 4.028, 8.793], [4.011, 5.785, 9.727], [5.846, 7.379, 0.597], [9.208, 7.999, 6.932], [1.14, 7.247, 2.006]], "Ta": [[1.698, 5.561, 3.171], [9.977, 1.524, 1.932], [3.051, 10.171, 4.695], [8.389, 1.629, 4.619], [0.34, 8.717, 2.749], [6.274, 2.23, 7.794]], "Ti": [[8.521, 5.414, 3.953], [1.053, 1.357, 7.58], [5.816, 10.068, 6.204], [6.378, 6.16, 1.925], [3.09, 2.246, 1.971], [10.224, 9.151, 5.794], [0.203, 7.029, 7.967], [9.459, 4.186, 6.717], [2.332, 4.572, 6.702], [1.496, 2.709, 4.627], [5.902, 8.228, 9.126], [2.592, 6.539, 0.248], [4.774, 2.854, 4.817], [9.077, 1.799, 9.169], [7.433, 6.987, 6.93], [7.018, 0.171, 0.435], [3.98, 0.663, 9.47], [4.504, 6.436, 4.75], [7.839, 4.818, 9.533], [7.686, 8.949, 3.33], [6.588, 2.973, 2.312], [8.651, 7.724, 0.183], [4.672, 8.63, 1.706], [1.53, 3.652, 9.934], [3.003, 7.762, 7.361], [4.703, 4.165, 9.981]]}}, "structure_relaxed_by_dft": {"cubic_cell_side_angstrom": 10.416, "positions_angstrom": {"O": [[8.777, 3.508, 5.068], [4.565, 4.731, 4.397], [3.256, 8.197, 0.676], [1.926, 3.587, 2.868], [10.052, 0.51, 8.218], [8.448, 2.607, 2.524], [3.911, 8.852, 5.88], [1.459, 4.641, 4.891], [1.227, 8.277, 6.85], [5.33, 9.835, 10.203], [3.189, 3.407, 0.441], [8.028, 6.015, 0.579], [1.078, 5.223, 10.382], [6.388, 1.704, 1.042], [6.544, 8.78, 7.367], [9.072, 8.561, 1.738], [5.627, 3.274, 6.354], [6.569, 2.204, 4.069], [5.076, 7.101, 2.91], [5.11, 0.608, 7.708], [7.617, 8.941, 9.802], [8.302, 2.98, 7.673], [7.059, 4.692, 3.095], [6.72, 9.284, 4.769], [7.096, 1.112, 6.246], [5.822, 4.469, 1.04], [7.313, 1.122, 9.066], [9.104, 5.461, 8.32], [3.493, 0.855, 0.829], [10.088, 5.496, 3.226], [9.462, 8.398, 4.263], [8.565, 5.749, 5.853], [6.51, 9.498, 1.976], [10.126, 7.685, 9.623], [2.512, 1.33, 3.589], [0.678, 10.324, 1.933], [8.639, 3.37, 10.289], [3.464, 6.084, 6.558], [8.567, 0.254, 3.206], [0.247, 2.85, 8.737], [4.767, 2.352, 9.205], [4.629, 2.728, 2.776], [7.64, 6.99, 3.162], [8.926, 0.756, 0.459], [2.603, 3.887, 8.319], [0.671, 5.386, 7.08], [6.799, 6.622, 8.521], [3.084, 2.975, 5.698], [2.681, 6.763, 4.157], [2.374, 0.907, 8.721], [3.783, 9.413, 3.098], [9.405, 0.332, 5.676], [1.315, 9.149, 4.357], [0.813, 2.397, 0.907], [0.565, 2.904, 6.335], [6.06, 6.718, 5.694], [3.018, 5.636, 1.746], [1.737, 0.516, 6.04], [4.583, 0.848, 5.127], [1.973, 7.019, 8.729], [4.186, 8.413, 8.496], [10.378, 1.884, 3.843], [6.305, 4.052, 8.857], [4.029, 5.794, 9.72], [5.84, 7.362, 0.562], [9.208, 8.007, 6.938], [1.119, 7.232, 1.969]], "Ta": [[1.685, 5.556, 3.126], [9.961, 1.513, 1.924], [3.039, 10.141, 4.692], [8.393, 1.653, 4.624], [0.329, 8.7, 2.751], [6.286, 2.275, 7.83]], "Ti": [[8.504, 5.432, 4.022], [1.047, 1.385, 7.55], [5.823, 10.139, 6.205], [6.391, 6.157, 1.932], [3.087, 2.219, 1.96], [10.249, 9.175, 5.82], [0.19, 6.998, 7.984], [9.506, 4.191, 6.783], [2.357, 4.552, 6.669], [1.492, 2.73, 4.566], [5.891, 8.18, 9.147], [2.578, 6.535, 0.216], [4.767, 2.846, 4.826], [9.081, 1.808, 9.2], [7.376, 7.119, 6.848], [7.016, 0.159, 0.421], [3.991, 0.694, 9.465], [4.476, 6.432, 4.706], [7.91, 4.792, 9.548], [7.68, 8.959, 3.339], [6.567, 2.981, 2.323], [8.681, 7.722, 0.183], [4.664, 8.646, 1.677], [1.515, 3.621, 9.897], [3.003, 7.732, 7.332], [4.698, 4.175, 10.012]]}}, "run_times": ["melt and quench on the learned potential PET-MAD-S 1.6 (with VASP's single points, to correct its pressure), 6 runs (99 atoms): 4,064 to 7,987 s each on 4 vCPUs (AMD EPYC, Intel Xeon).", "r²SCAN+rVV10 relaxation in VASP, 6 runs (99 atoms): 562 to 6,571 s each on 16 vCPUs (AMD EPYC, Intel Xeon).", "r²SCAN response to a field in VASP, 4 runs (99 atoms): 1,022 to 2,225 s each on 16 vCPUs (AMD EPYC, Intel Xeon).", "r²SCAN+rVV10 force constants in VASP, 4 runs (99 atoms): 730 to 1,206 s each on 16 vCPUs (AMD EPYC).", "r²SCAN+rVV10 elastic constants in VASP, 6 runs (99 atoms): 985 to 3,644 s each on 16 vCPUs (AMD EPYC).", "HSE06 levels in VASP, 4 runs (99 atoms): 293 to 501 s each on 16 vCPUs (AMD EPYC).", "r²SCAN optical spectrum in VASP, 4 runs (99 atoms): 686 to 1,109 s each on 16 vCPUs (AMD EPYC)."]}